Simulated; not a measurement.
{"property": "capture of carriers at a defect's level", "host": "α-Al₂O₃", "formula": "Al2O3", "space_group": "R-3c", "defect": "Cl on a site of O next to N on a site of O", "symbol": "Cl_O–N_O", "level": "(+3/+2)", "method": "Every value is calculated by DFT, and not measured, in our plane-wave PAW DFT code. Each is under its method's name: the screened hybrid HSE06; DD-r²SCAN, which is r²SCAN with a share of 1/ε∞ = 0.322 of unscreened exact exchange; the middle-range hybrid HISS; or plain r²SCAN, whose gap is too narrow. The cell has 190 sites, on r²SCAN's lattice, with one mean-value k-point and smooth cutoffs centred on 510 eV (HSE06 and HISS) and 540 eV (DD-r²SCAN and r²SCAN). Each charge's start came from a search of many sites, shapes and spins in r²SCAN and HSE06, on an earlier build. HSE06 relaxed those starts. To find two states that a downhill path joins, one charge's structure is then given the other charge and relaxed. Each method relaxed both states at those spins, and followed each along the line through the minima, with closed shells kept unpolarised. Lower electronic states were searched for at both minima's structures, and not at the other points. The points take a looser SCF tolerance than the default, which moved a test's energy by under 0.2 meV. Where the carrier leaves its orbital on the defect, the difference of the two curves is extended as a straight line. Levels have Kumagai and Oba's correction (Phys. Rev. B 89, 195205), and count from that method's own band edges. The ions beyond the cell are added, as a second vibration that a point charge displaces, to the relaxation energies, Huang–Rhys factors, light, barriers and cross-sections. Cross-sections follow Alkauskas, Yan and Van de Walle (Phys. Rev. B 90, 075202), on each method's anharmonic curves. All take HSE06's electron–phonon coupling with the bands within 26 meV of the edge, uncorrected for the cell's charge, and a point charge's Sommerfeld factor at HSE06's harmonic mean mass. That analysis is by our own code. There is no spin–orbit coupling, dispersion term, vibrational entropy or narrowing of the gap by vibrations.", "lab_check": {"result": "This kind missed most of the marks that were set before it was compared with measurements. Only its levels passed. The figures are HSE06's, mostly for Si, Ge and GaN, and no gate oxide or silicon nitride was checked.", "levels": "Passed in HSE06 and DD-r²SCAN, and missed in the other two. 55 of 57 were found, and missed by 0.13 eV on average (10% of the gap), and by up to 0.67. DD-r²SCAN's missed by 0.13, HISS's by 0.18 and r²SCAN's by 0.28. Differences within a host missed by 0.14 eV, which is 90% of their mean size, though those over 0.2 eV had the right sign in 93% of pairs. The only three in oxides (Ga₂O₃ and ZnO) were all about 0.4 eV too shallow (34 to 71% of their depth). HSE06's gaps of GaN and AlN are 8% too narrow, and the other hybrids' 5 to 16% too wide. Oxides' gaps may be further off.", "relaxation_energies": "Missed. 20 were too large by 0.17 eV on average (53% of the measured mean), as an offset and not a factor, and the other hybrids' were larger still. In GaN about 0.07 eV of that comes from how the measured ones are defined. Changes within a host were good to 28%, and those over 0.1 eV had the right sign in 96% of pairs. Ten phonon energies were 37% too low, largely as they leave out the ions beyond the cell.", "light": "Missed. All 16 energies were too low, by 0.45 eV on average (17%; DD-r²SCAN's missed by 12% and HISS's by 11%) and by up to 1.3 in ZnO, though changes over 0.2 eV within a host all had the right sign. Ten widths in GaN were within 11% on average, but their order was unreliable.", "cross_sections": "Missed badly. 30 of 44 got a value. The 16 that release under three times their relaxation energy were off by a median factor of 10, and by up to 10⁵. The other 14 were off by a median factor of about 6,000, and by up to 10¹⁰ or more, nearly all too low, as were all 7 at attractive centres.", "barriers": "Missed. The cross-sections' own had a value for only 11, which missed by 0.02 eV on average, or as much as their size. Of the 16 classical barriers on the curves, 8 were under 0.1 eV, and the rest were 0.12 to 2.3 eV. So a high barrier or a small cross-section here doesn't show that the real capture is slow."}, "known_error": "A random sample, of 69 levels of 25 defects, was repeated in HSE06 in a cell about twice as large, at one k-point. In gaps over 2 eV the levels moved by 0.3% of the gap on average, the relaxation energies by 1.5% of their mean and the barriers by 5% of theirs. In narrower gaps those were 1.3%, 7% and 27%, the last mostly in a few cases. Cross-sections typically moved under twofold, but at worst by over 10⁵ (in Ge). By the later, fuller set of those repeats, about one in nine distances between the minima, and one in seven Huang–Rhys factors, moved by 10% or more. Searching 26 crossings in all coordinates changed their barriers by about 20% of their mean, and lowered 5 by over 0.1 eV. In a small cell, VASP's HSE06 repeated 172 sums of the two relaxation energies to 0.3% of their mean in the wider gaps, and to 0.5% in the narrower. In one more it ended in another electronic state, and was 55% higher. A barrier that rests on an extended curve is rough. Searching 61 defects again, with three times the random moves, found a lower state at 7 of their 183 stable charges (4%).", "definitions": "Q is the mass-weighted distance along the straight line from the higher charge's minimum (x = 0) to the lower's (x = 1). A charge's relaxation energy is its energy at the other's structure above its own minimum. Its phonon energy is from the cell's curvature along Q about that minimum, and its Huang–Rhys factor counts the phonons in its relaxation. A barrier on the curves is the least classical energy at which the two states meet, with the carrier at its band's edge. Tunnelling or a crossing off the line can make a real activation energy far lower, and a repulsive centre's field adds to it. Marcus's is (released − λ)²/4λ, for the mean relaxation energy λ, where the two are within twofold. A capture is inverted if it releases more than the final charge's relaxation energy. Light's energies are vertical ones, between the level and that band's edge. They're given where they lie in the gap and both charges keep the carrier on the defect, and don't show that it glows. A width is at half height, for a Gaussian. It takes one vibration along the line for all those in the cell, and so is narrower than they would give wherever soft and stiff ones both take part. A cross-section is for direct capture by many phonons alone, into one final structure, and is the coefficient over √(3kT/m), with the density-of-states mass. It leaves out capture through excited or hydrogen-like states, other vibrations, Auger capture and light, so a real one can be far larger. The carrier is taken to be in its band, though many oxides trap holes by themselves. A host's atom between the sites, with an empty site beside it, has sometimes just swung aside by about 1 Å, with its bonds whole. A small v is a vacancy.", "notes_with_values_in_HSE06_unless_they_name_another_method": ["Some of these results are doubtful; see the notes after them."], "band_gap_eV": {"HSE06": 8.11, "DD-r²SCAN": 10.15, "HISS": 9.45, "r²SCAN": 7.15}, "level_above_valence_band_eV": {"HSE06": 0.06, "DD-r²SCAN": 1.17, "HISS": 0.66, "r²SCAN": -0.64}, "distance_between_the_minima_u½Å": {"HSE06": 4.31, "DD-r²SCAN": 4.28, "HISS": 4.34, "r²SCAN": 4.14}, "longest_move_of_an_atom_Å": {"HSE06": 0.62, "DD-r²SCAN": 0.61, "HISS": 0.62, "r²SCAN": 0.59}, "part_of_each_relaxation_energy_from_ions_beyond_the_cell_eV": 0.39, "states": [{"charge": 3, "net_spin_μB": 1, "structure_in_HSE06": "One Al lies between the sites, with 4 O at 1.69 to 1.95 Å and 1 Cl at 2.35 Å. One N lies 0.40 Å from a 4-fold site of O, with 1 Cl at 1.67 Å, 3 Al at 1.99 to 2.49 Å and 1 O at 2.52 Å. One Cl lies 0.80 Å from a 4-fold site of O, with 1 N at 1.67 Å, 4 Al at 2.35 to 2.92 Å and 7 O at 2.52 to 2.96 Å. A 6-fold site of Al is empty, 1.12 Å from the Al, 1.94 Å from the N and 1.35 Å from the Cl. Only an atom's twelve nearest neighbours are counted, and others may be as near as the last.", "relaxation_is_a_rough_one_from_an_extended_curve_in": "HSE06 and r²SCAN", "relaxation_energy_eV": {"HSE06": 1.4, "DD-r²SCAN": 1.76, "HISS": 1.73, "r²SCAN": 1.02}, "phonon_energy_meV": {"HSE06": 35, "DD-r²SCAN": 39, "HISS": 38, "r²SCAN": 31}, "Huang_Rhys_factor": {"HSE06": 32.0, "DD-r²SCAN": 39.0, "HISS": 39.0, "r²SCAN": 24.0}}, {"charge": 2, "net_spin_μB": 0, "structure_in_HSE06": "One N lies on a 4-fold site of O, with 1 Cl at 1.76 Å, 4 Al at 1.98 to 2.24 Å and 1 O at 2.58 Å. One Cl lies 0.76 Å from a 4-fold site of O, with 1 N at 1.76 Å, 3 Al at 2.14 to 2.30 Å and 4 O at 2.50 to 2.70 Å. Those two atoms are 1.76 Å apart.", "relaxation_energy_eV": {"HSE06": 1.67, "DD-r²SCAN": 1.76, "HISS": 1.77, "r²SCAN": 1.53}, "phonon_energy_meV": {"HSE06": 35, "DD-r²SCAN": 36, "HISS": 36, "r²SCAN": 35}, "Huang_Rhys_factor": {"HSE06": 40.0, "DD-r²SCAN": 41.0, "HISS": 42.0, "r²SCAN": 36.0}}], "electron_capture": {"reaction": "Cl_O–N_O(+3) + e⁻ → Cl_O–N_O(+2)", "centre": "attractive", "energy_released_eV": {"HSE06": 8.06, "DD-r²SCAN": 8.98, "HISS": 8.78, "r²SCAN": 7.79}, "barrier_on_the_curves_eV": {"HSE06": "over 2.5", "DD-r²SCAN": "over 2.5", "HISS": "over 2.5", "r²SCAN": "over 2.5"}, "Marcus's_barrier_eV": {"HSE06": "over 2.5", "DD-r²SCAN": "over 2.5", "HISS": "over 2.5", "r²SCAN": "over 2.5"}, "emitted_light_eV": {"HSE06": 6.39, "DD-r²SCAN": 7.22, "HISS": 7.01, "r²SCAN": 6.26}, "its_width_at_0_K_eV": {"HSE06": 0.57, "DD-r²SCAN": 0.59, "HISS": 0.58, "r²SCAN": 0.57}, "doubts_on_the_cross_section": "In HSE06 the capture releases over three times its relaxation energy, where one vibration gives far too little, and other routes usually take over. An attractive centre often captures much faster through its hydrogen-like states.", "direct_multiphonon_cross_section_at_300_K_cm²": {"HSE06": "under 1e-24", "DD-r²SCAN": "under 1e-24", "HISS": "under 1e-24", "r²SCAN": "under 1e-24"}, "in_HSE06": {"coupling_eV_per_u½Å": 0.065, "coupling_taken_at": "Cl_O–N_O(+3)", "Sommerfeld_factor_at_300_K": 30.0}}, "hole_capture": {"reaction": "Cl_O–N_O(+2) + h⁺ → Cl_O–N_O(+3)", "centre": "repulsive", "energy_released_eV": {"HSE06": 0.06, "DD-r²SCAN": 1.17, "HISS": 0.66, "r²SCAN": -0.64}, "barrier_on_the_curves_eV": {"DD-r²SCAN": 0.08}, "Marcus's_barrier_eV": {"HSE06": 0.35, "DD-r²SCAN": 0.05, "HISS": 0.17, "r²SCAN": 0.72}, "absorbed_light_that_frees_the_carrier_eV": {"HSE06": 1.72, "DD-r²SCAN": 2.93, "HISS": 2.43, "r²SCAN": 0.89}, "doubts_on_the_cross_section": "A point charge overstates the repulsion of so heavy or weakly screened a carrier.", "direct_multiphonon_cross_section_at_300_K_cm²": {"HSE06": "under 1e-24", "DD-r²SCAN": 1.2e-21, "HISS": 2.2e-24, "r²SCAN": "under 1e-24"}, "in_HSE06": {"coupling_eV_per_u½Å": 0.0072, "coupling_taken_at": "Cl_O–N_O(+3)", "Sommerfeld_factor_at_300_K": 5.9e-06}}, "agreement_between_methods": {"the_level_lies": {"in the gap's lower half": "HSE06, DD-r²SCAN and HISS", "outside the gap": "r²SCAN"}, "the_lower_barrier_on_the_curves_is": {"the hole's": "HSE06, DD-r²SCAN, HISS and r²SCAN"}, "the_electron's_capture_is": {"inverted": "HSE06, DD-r²SCAN, HISS and r²SCAN"}, "the_hole's_capture_is": {"not inverted": "HSE06, DD-r²SCAN, HISS and r²SCAN"}, "range_of_λ_among_the_hybrids_as_percent_of_its_mean": 14}, "atoms_in_HSE06": {"orbital_that_takes_the_carrier": "By Löwdin's projections at x = 0.5 and one k-point, which can make like atoms differ, it has 58% on N1 (mostly p) and 7% on O6 (mostly p), and 2% on the half of the atoms that is furthest from the defect.", "bonds_and_near_distances_that_change_most_Å_from_+3_to_+2": ["Al1–O4 1.951 → 2.702", "Al1–N1 2.719 → 2.107", "Al6–N1 2.493 → 2.237", "Al1–Cl1 2.348 → 2.143", "Al5–Cl1 2.359 → 2.235", "O4–Al7 1.989 → 1.870"], "columns": "atom | place at x = 0, in Å from the defect's middle | move to x = 1, in Å | moments at x = 0 and 1, in μB | Bader charges likewise", "nearest_atoms": ["Al1 | -0.41 -1.33 -0.42 | 0.32 0.40 0.35 | 0.01 0.00 | 2.56 2.56", "N1 | -0.43 1.03 0.91 | 0.04 -0.18 0.08 | 0.64 0.00 | -0.90 -1.40", "Cl1 | 0.60 0.79 -0.39 | 0.07 0.26 -0.01 | 0.08 0.00 | -0.20 -0.41", "O1 | -1.67 -0.39 -1.05 | 0.15 -0.04 0.06 | 0.00 0.00 | -1.73 -1.72", "O2 | 1.03 -2.09 -0.94 | -0.07 0.05 0.01 | 0.01 0.00 | -1.72 -1.72", "O3 | -0.47 -1.78 1.26 | -0.03 -0.13 0.04 | 0.02 0.00 | -1.71 -1.74", "O4 | -1.21 -3.05 -0.89 | -0.02 -0.18 -0.04 | 0.00 0.00 | -1.74 -1.72", "Al2 | 0.32 2.38 2.18 | -0.05 -0.03 -0.04 | 0.02 0.00 | 2.58 2.58", "Al3 | -2.33 0.94 0.27 | 0.09 0.00 0.03 | 0.01 0.00 | 2.58 2.58", "O5 | 1.80 -0.48 1.44 | -0.05 -0.07 -0.13 | 0.02 0.00 | -1.68 -1.70", "Al4 | 2.74 0.83 0.59 | 0.01 0.00 -0.03 | 0.00 0.00 | 2.58 2.58", "Al5 | 0.06 2.47 -1.95 | -0.02 0.03 -0.02 | 0.01 0.00 | 2.57 2.57", "Al6 | 0.39 -0.56 2.65 | -0.04 0.04 -0.05 | 0.02 0.00 | 2.58 2.58", "O6 | -0.67 3.63 1.22 | -0.01 0.02 -0.01 | 0.06 0.00 | -1.68 -1.72", "Al7 | -2.16 -4.59 -0.07 | 0.00 -0.03 -0.03 | 0.00 0.00 | 2.59 2.59"]}, "curves_in_HSE06": {"columns": "x | Q in u½Å | the cell's energy in eV above its own minimum, of Cl_O–N_O(+3) | of Cl_O–N_O(+2). Brackets mark a point that the curve leaves out, as one charge's electrons are changing their state there or before it, and a dash one that wasn't obtained.", "points": ["-0.65 | -2.78 | 2.677 | 5.330", "-0.52 | -2.25 | 1.463 | 3.867", "-0.38 | -1.65 | 0.639 | 2.750", "-0.27 | -1.18 | 0.282 | 2.163", "0.00 | 0.00 | 0.000 | 1.270", "0.17 | 0.72 | 0.058 | 0.940", "0.33 | 1.44 | 0.189 | 0.674", "0.50 | 2.16 | 0.348 | 0.437", "0.67 | 2.87 | 0.514 | 0.226", "0.83 | 3.59 | (0.671) | 0.066", "1.00 | 4.31 | (0.761) | 0.000", "1.25 | 5.41 | (0.992) | 0.214", "1.41 | 6.09 | (1.405) | 0.635", "1.59 | 6.84 | (2.193) | 1.435", "1.75 | 7.56 | (3.382) | 2.638"]}, "host_crystal": {"primitive_cell_Å": ["-4.7596 0.0000 0.0000", "2.3798 -4.1219 0.0000", "-2.3798 1.3740 4.3321"], "supercell_matrix": [[-2, -3, -1], [0, 2, -1], [3, 0, -1]], "nearest_image_Å": 12.7, "means_over_directions_in_r²SCAN": {"optical_permittivity": 3.1, "static_permittivity": 10.1, "mean_longitudinal_optical_phonon_meV": 108}, "masses_of_one_band_and_valley_in_HSE06": {"electron": {"density_of_states": 0.38, "harmonic_mean": 0.38}, "hole": {"density_of_states": 2.1, "harmonic_mean": 0.9}}}, "notes_on_the_results": {"notes_with_values_in_HSE06_unless_they_name_another_method": ["This Cl_O–N_O(+3) lies 0.57 eV above the lowest that was found at that charge, and so is metastable. The level between the two charges' lowest states is at 0.62 eV from the valence band's edge.", "Cl_O–N_O(+3) is never the lowest charge (a negative U), by at least 0.13 eV: +4 and +2 are equal at 0.76 eV from the valence band's edge.", "In the search for starts this pair at +3 lay above its separated parts at every Fermi level, so there it isn't bound, and would last only while they can't move.", "In HSE06, DD-r²SCAN and HISS an atom moves by over 0.6 Å, so one straight vibration describes the change only roughly.", "In r²SCAN the level lies outside the gap, so one of the two charges would give up its carrier to a band."]}, "run_times": ["HSE06 relaxation and search for lower electronic states in our DFT code, 4 runs (190 atoms): 20 to 31 s each on one H100.", "HSE06 in our DFT code: both charges' relaxations, the points of both curves, and the searches for lower electronic states (190 atoms): 204 s on one H100.", "HSE06 relaxation of the perfect supercell, and band edges in the primitive cell, in our DFT code (190 atoms): 22 s on one H200.", "HSE06 electron–phonon couplings with the band edges in our DFT code (190 atoms): 73 s on one H100.", "DD-r²SCAN in our DFT code: both charges' relaxations, the points of both curves, and the searches for lower electronic states (190 atoms): 220 s on one H100.", "DD-r²SCAN relaxation of the perfect supercell, and band edges in the primitive cell, in our DFT code (190 atoms): 14 s on one H200.", "HISS in our DFT code: both charges' relaxations, the points of both curves, and the searches for lower electronic states (190 atoms): 207 s on one H100.", "HISS relaxation of the perfect supercell, and band edges in the primitive cell, in our DFT code (190 atoms): 28 s on one H200.", "r²SCAN in our DFT code: both charges' relaxations, the points of both curves, and the searches for lower electronic states (190 atoms): 687 s on 32 vCPUs (AMD EPYC 9755).", "r²SCAN relaxation of the perfect supercell, and band edges in the primitive cell, in our DFT code (190 atoms): 12 s on 32 vCPUs (AMD EPYC)."]}